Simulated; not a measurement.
{"property": "capture of carriers at a defect's level", "host": "wurtzite AlN", "formula": "AlN", "space_group": "P6_3mc", "defect": "Hf on a site of Al next to S on a site of N", "symbol": "Hf_Al–S_N", "level": "(+2/+1)", "series": ["Capture at the levels of Hf_Al–S_N in wurtzite AlN", "Capture at the (+2/+1) level of Hf_Al in wurtzite AlN, alone and with a neighbouring defect", "Capture at the (+2/+1) level of S_N in wurtzite AlN, alone and with a neighbouring defect"], "method": "Every value is calculated by DFT, and not measured, in our plane-wave PAW DFT code. Each is under its method's name: the screened hybrid HSE06; DD-r²SCAN, which is r²SCAN with a share of 1/ε∞ = 0.236 of unscreened exact exchange; the middle-range hybrid HISS; or plain r²SCAN, whose gap is too narrow. The cell has 160 sites, on r²SCAN's lattice, with one mean-value k-point and smooth cutoffs centred on 480 eV (HSE06 and HISS) and 510 eV (DD-r²SCAN and r²SCAN). Each charge's start came from a search of many sites, shapes and spins in r²SCAN and HSE06, on an earlier build. HSE06 relaxed those starts. To find two states that a downhill path joins, one charge's structure is then given the other charge and relaxed. Each method relaxed both states at those spins, and followed each along the line through the minima, with closed shells kept unpolarised. Lower electronic states were searched for at both minima's structures, and not at the other points. The points take a looser SCF tolerance than the default, which moved a test's energy by under 0.2 meV. Where the carrier leaves its orbital on the defect, the difference of the two curves is extended as a straight line. Levels have Kumagai and Oba's correction (Phys. Rev. B 89, 195205), and count from that method's own band edges. The ions beyond the cell are added, as a second vibration that a point charge displaces, to the relaxation energies, Huang–Rhys factors, light, barriers and cross-sections. Cross-sections follow Alkauskas, Yan and Van de Walle (Phys. Rev. B 90, 075202), on each method's anharmonic curves. All take HSE06's electron–phonon coupling with the bands within 26 meV of the edge, uncorrected for the cell's charge, and a point charge's Sommerfeld factor at HSE06's harmonic mean mass. That analysis is by our own code. There is no spin–orbit coupling, dispersion term, vibrational entropy or narrowing of the gap by vibrations.", "lab_check": {"result": "This kind missed most of the marks that were set before it was compared with measurements. Only its levels passed. The figures are HSE06's, mostly for Si, Ge and GaN, and no gate oxide or silicon nitride was checked.", "levels": "Passed in HSE06 and DD-r²SCAN, and missed in the other two. 55 of 57 were found, and missed by 0.13 eV on average (10% of the gap), and by up to 0.67. DD-r²SCAN's missed by 0.13, HISS's by 0.18 and r²SCAN's by 0.28. Differences within a host missed by 0.14 eV, which is 90% of their mean size, though those over 0.2 eV had the right sign in 93% of pairs. The only three in oxides (Ga₂O₃ and ZnO) were all about 0.4 eV too shallow (34 to 71% of their depth). HSE06's gaps of GaN and AlN are 8% too narrow, and the other hybrids' 5 to 16% too wide. Oxides' gaps may be further off.", "relaxation_energies": "Missed. 20 were too large by 0.17 eV on average (53% of the measured mean), as an offset and not a factor, and the other hybrids' were larger still. In GaN about 0.07 eV of that comes from how the measured ones are defined. Changes within a host were good to 28%, and those over 0.1 eV had the right sign in 96% of pairs. Ten phonon energies were 37% too low, largely as they leave out the ions beyond the cell.", "light": "Missed. All 16 energies were too low, by 0.45 eV on average (17%; DD-r²SCAN's missed by 12% and HISS's by 11%) and by up to 1.3 in ZnO, though changes over 0.2 eV within a host all had the right sign. Ten widths in GaN were within 11% on average, but their order was unreliable.", "cross_sections": "Missed badly. 30 of 44 got a value. The 16 that release under three times their relaxation energy were off by a median factor of 10, and by up to 10⁵. The other 14 were off by a median factor of about 6,000, and by up to 10¹⁰ or more, nearly all too low, as were all 7 at attractive centres.", "barriers": "Missed. The cross-sections' own had a value for only 11, which missed by 0.02 eV on average, or as much as their size. Of the 16 classical barriers on the curves, 8 were under 0.1 eV, and the rest were 0.12 to 2.3 eV. So a high barrier or a small cross-section here doesn't show that the real capture is slow."}, "known_error": "A random sample, of 69 levels of 25 defects, was repeated in HSE06 in a cell about twice as large, at one k-point. In gaps over 2 eV the levels moved by 0.3% of the gap on average, the relaxation energies by 1.5% of their mean and the barriers by 5% of theirs. In narrower gaps those were 1.3%, 7% and 27%, the last mostly in a few cases. Cross-sections typically moved under twofold, but at worst by over 10⁵ (in Ge). By the later, fuller set of those repeats, about one in nine distances between the minima, and one in seven Huang–Rhys factors, moved by 10% or more. Searching 26 crossings in all coordinates changed their barriers by about 20% of their mean, and lowered 5 by over 0.1 eV. In a small cell, VASP's HSE06 repeated 172 sums of the two relaxation energies to 0.3% of their mean in the wider gaps, and to 0.5% in the narrower. In one more it ended in another electronic state, and was 55% higher. A barrier that rests on an extended curve is rough. Searching 61 defects again, with three times the random moves, found a lower state at 7 of their 183 stable charges (4%).", "definitions": "Q is the mass-weighted distance along the straight line from the higher charge's minimum (x = 0) to the lower's (x = 1). A charge's relaxation energy is its energy at the other's structure above its own minimum. Its phonon energy is from the cell's curvature along Q about that minimum, and its Huang–Rhys factor counts the phonons in its relaxation. A barrier on the curves is the least classical energy at which the two states meet, with the carrier at its band's edge. Tunnelling or a crossing off the line can make a real activation energy far lower, and a repulsive centre's field adds to it. Marcus's is (released − λ)²/4λ, for the mean relaxation energy λ, where the two are within twofold. A capture is inverted if it releases more than the final charge's relaxation energy. Light's energies are vertical ones, between the level and that band's edge. They're given where they lie in the gap and both charges keep the carrier on the defect, and don't show that it glows. A width is at half height, for a Gaussian. It takes one vibration along the line for all those in the cell, and so is narrower than they would give wherever soft and stiff ones both take part. A cross-section is for direct capture by many phonons alone, into one final structure, and is the coefficient over √(3kT/m), with the density-of-states mass. It leaves out capture through excited or hydrogen-like states, other vibrations, Auger capture and light, so a real one can be far larger. The carrier is taken to be in its band, though many oxides trap holes by themselves. A host's atom between the sites, with an empty site beside it, has sometimes just swung aside by about 1 Å, with its bonds whole. A small v is a vacancy.", "notes_with_values_in_HSE06_unless_they_name_another_method": ["Some of these results are doubtful; see the notes after them."], "band_gap_eV": {"HSE06": 5.59, "DD-r²SCAN": 6.65, "HISS": 6.62, "r²SCAN": 4.91}, "level_above_valence_band_eV": {"HSE06": 3.81, "DD-r²SCAN": 4.33, "HISS": 4.33, "r²SCAN": 3.27}, "distance_between_the_minima_u½Å": {"HSE06": 1.57, "DD-r²SCAN": 1.64, "HISS": 1.59, "r²SCAN": 1.6}, "longest_move_of_an_atom_Å": {"HSE06": 0.1, "DD-r²SCAN": 0.1, "HISS": 0.1, "r²SCAN": 0.1}, "part_of_each_relaxation_energy_from_ions_beyond_the_cell_eV": 0.2, "states": [{"charge": 2, "net_spin_μB": 0, "structure_in_HSE06": "One Hf lies 0.60 Å from a 4-fold site of Al, with 4 N at 2.01 to 2.30 Å and 1 S at 2.45 Å. One S lies on a 4-fold site of N, with 3 Al at 2.22 to 2.23 Å and 1 Hf at 2.45 Å. Those two atoms are 2.45 Å apart.", "relaxation_energy_eV": {"HSE06": 0.62, "DD-r²SCAN": 0.66, "HISS": 0.67, "r²SCAN": 0.62}, "phonon_energy_meV": {"HSE06": 39, "DD-r²SCAN": 39, "HISS": 40, "r²SCAN": 38}, "Huang_Rhys_factor": {"HSE06": 13.0, "DD-r²SCAN": 14.0, "HISS": 13.0, "r²SCAN": 13.0}}, {"charge": 1, "net_spin_μB": 1, "structure_in_HSE06": "One Hf lies 0.56 Å from a 4-fold site of Al, with 4 N at 2.03 to 2.41 Å and 1 S at 2.41 Å. One S lies on a 4-fold site of N, with 3 Al at 2.21 Å and 1 Hf at 2.41 Å. Those two atoms are 2.41 Å apart.", "relaxation_energy_eV": {"HSE06": 0.6, "DD-r²SCAN": 0.64, "HISS": 0.65, "r²SCAN": 0.59}, "phonon_energy_meV": {"HSE06": 37, "DD-r²SCAN": 37, "HISS": 39, "r²SCAN": 36}, "Huang_Rhys_factor": {"HSE06": 13.0, "DD-r²SCAN": 14.0, "HISS": 14.0, "r²SCAN": 13.0}}], "electron_capture": {"reaction": "Hf_Al–S_N(+2) + e⁻ → Hf_Al–S_N(+1)", "centre": "attractive", "energy_released_eV": {"HSE06": 1.78, "DD-r²SCAN": 2.32, "HISS": 2.29, "r²SCAN": 1.64}, "barrier_rests_on_an_extended_curve_in": "HSE06, DD-r²SCAN, HISS and r²SCAN", "Marcus's_barrier_eV": {"HSE06": 0.56, "DD-r²SCAN": 1.06, "HISS": 0.99, "r²SCAN": 0.45}, "emitted_light_eV": {"HSE06": 1.18, "DD-r²SCAN": 1.67, "HISS": 1.63, "r²SCAN": 1.05}, "absorbed_light_that_frees_the_carrier_eV": {"HSE06": 2.41, "DD-r²SCAN": 2.98, "HISS": 2.96, "r²SCAN": 2.25}, "doubts_on_the_cross_section": "An attractive centre often captures much faster through its hydrogen-like states.", "direct_multiphonon_cross_section_at_300_K_cm²": {"HSE06": 2.6e-18, "DD-r²SCAN": 2.2e-21, "HISS": 5.5e-21, "r²SCAN": 1.4e-17}, "its_range_among_the_hybrids_in_decades": 3.1, "in_HSE06": {"coupling_eV_per_u½Å": 0.021, "coupling_taken_at": "Hf_Al–S_N(+1)", "Sommerfeld_factor_at_300_K": 22.0, "coefficient_at_300_K_cm³_per_s": 5.4e-11, "cross_section_cm²": {"150 K": 2e-18, "450 K": 5.2e-18}, "its_activation_energy_near_300_K_eV": 0.03}}, "hole_capture": {"reaction": "Hf_Al–S_N(+1) + h⁺ → Hf_Al–S_N(+2)", "centre": "repulsive", "energy_released_eV": {"HSE06": 3.81, "DD-r²SCAN": 4.33, "HISS": 4.33, "r²SCAN": 3.27}, "barrier_on_the_curves_eV": {"HSE06": "over 2.5", "DD-r²SCAN": "over 2.5", "HISS": "over 2.5", "r²SCAN": "over 2.5"}, "Marcus's_barrier_eV": {"HSE06": "over 2.5", "DD-r²SCAN": "over 2.5", "HISS": "over 2.5", "r²SCAN": "over 2.5"}, "emitted_light_eV": {"HSE06": 3.19, "DD-r²SCAN": 3.67, "HISS": 3.66, "r²SCAN": 2.65}, "its_width_at_0_K_eV": {"HSE06": 0.46, "DD-r²SCAN": 0.47, "HISS": 0.48, "r²SCAN": 0.46}, "absorbed_light_that_frees_the_carrier_eV": {"HSE06": 4.41, "DD-r²SCAN": 4.97, "HISS": 4.99, "r²SCAN": 3.86}, "doubts_on_the_cross_section": "In HSE06 the capture releases over three times its relaxation energy, where one vibration gives far too little, and other routes usually take over.", "direct_multiphonon_cross_section_at_300_K_cm²": {"HSE06": "under 1e-24", "DD-r²SCAN": "under 1e-24", "HISS": "under 1e-24", "r²SCAN": "under 1e-24"}, "in_HSE06": {"coupling_eV_per_u½Å": 0.0088, "coupling_taken_at": "Hf_Al–S_N(+1)", "Sommerfeld_factor_at_300_K": 0.0011}}, "agreement_between_methods": {"the_level_lies": {"in the gap's upper half": "HSE06, DD-r²SCAN, HISS and r²SCAN"}, "the_lower_barrier_on_the_curves_is": {"the electron's": "HSE06, DD-r²SCAN, HISS and r²SCAN"}, "the_electron's_capture_is": {"inverted": "HSE06, DD-r²SCAN, HISS and r²SCAN"}, "the_hole's_capture_is": {"inverted": "HSE06, DD-r²SCAN, HISS and r²SCAN"}, "range_of_λ_among_the_hybrids_as_percent_of_its_mean": 8}, "atoms_in_HSE06": {"orbital_that_takes_the_carrier": "By Löwdin's projections at x = 0.5 and one k-point, which can make like atoms differ, it has 65% on Hf1 (mostly d), and 2% on the half of the atoms that is furthest from the defect.", "bonds_and_near_distances_that_change_most_Å_from_+2_to_+1": ["N4–Hf1 2.304 → 2.407", "N3–Hf1 2.011 → 2.112", "N4–Al6 2.050 → 1.982", "Al4–N3 1.921 → 1.877", "Al5–N3 1.889 → 1.856", "Hf1–S1 2.447 → 2.415"], "columns": "atom | place at x = 0, in Å from the defect's middle | move to x = 1, in Å | moments at x = 0 and 1, in μB | Bader charges likewise", "nearest_atoms": ["Hf1 | 0.00 0.00 -1.22 | 0.00 -0.09 0.04 | 0.00 0.49 | 2.36 2.01", "S1 | 0.00 0.00 1.22 | 0.00 0.01 0.01 | 0.00 0.08 | -1.59 -1.68", "N1 | 1.73 -1.01 -1.31 | 0.06 -0.01 -0.03 | 0.00 0.02 | -2.25 -2.31", "N2 | -1.73 -1.01 -1.31 | -0.06 -0.01 -0.03 | 0.00 0.02 | -2.25 -2.31", "N3 | 0.00 2.01 -1.31 | 0.00 0.01 0.00 | 0.00 0.04 | -2.26 -2.34", "Al3 | 0.00 2.10 1.97 | 0.00 -0.01 0.00 | 0.00 0.02 | 2.46 2.46", "N4 | 0.00 0.00 -3.53 | 0.00 0.00 -0.06 | 0.00 0.02 | -2.40 -2.45", "Al4 | 0.00 1.95 -3.23 | 0.00 -0.04 0.05 | 0.00 0.02 | 2.48 2.48", "Al5 | 1.59 2.76 -0.63 | -0.03 -0.02 0.00 | 0.00 0.01 | 2.49 2.49", "Al6 | 0.00 0.00 -5.58 | 0.00 0.01 0.01 | 0.00 0.01 | 2.48 2.48"]}, "curves_in_HSE06": {"columns": "x | Q in u½Å | the cell's energy in eV above its own minimum, of Hf_Al–S_N(+2) | of Hf_Al–S_N(+1). Brackets mark a point that the curve leaves out, as one charge's electrons are changing their state there or before it, and a dash one that wasn't obtained.", "points": ["-2.31 | -3.63 | 2.614 | (3.973)", "-1.72 | -2.70 | 1.411 | (2.552)", "-1.15 | -1.80 | 0.610 | (1.517)", "-0.57 | -0.89 | 0.146 | (0.803)", "0.00 | 0.00 | 0.000 | (0.399)", "0.25 | 0.39 | 0.027 | 0.229", "0.50 | 0.78 | 0.108 | 0.102", "0.75 | 1.18 | 0.240 | 0.025", "1.00 | 1.57 | 0.423 | 0.000", "1.59 | 2.49 | 1.042 | 0.138", "2.23 | 3.49 | 2.005 | 0.596", "2.89 | 4.53 | 3.296 | 1.397", "3.58 | 5.62 | 4.971 | 2.598"]}, "host_crystal": {"primitive_cell_Å": ["3.1071 0.0000 0.0000", "-1.5536 2.6908 0.0000", "0.0000 0.0000 4.9789"], "supercell_matrix": [[-4, 0, 0], [1, -2, 2], [2, 5, 0]], "nearest_image_Å": 12.4, "means_over_directions_in_r²SCAN": {"optical_permittivity": 4.24, "static_permittivity": 8.23, "mean_longitudinal_optical_phonon_meV": 113}, "masses_of_one_band_and_valley_in_HSE06": {"electron": {"density_of_states": 0.3, "harmonic_mean": 0.3}, "hole": {"density_of_states": 1.6, "harmonic_mean": 0.64}}}, "notes_on_the_results": {"notes_with_values_in_HSE06_unless_they_name_another_method": ["In the search for starts this pair at +2 lay above its separated parts at every Fermi level, so there it isn't bound, and would last only while they can't move.", "In HSE06, DD-r²SCAN, HISS and r²SCAN the carrier changes its orbital on the defect between the minima. The curves keep to one orbital, so barriers beyond that change are less sure."]}, "run_times": ["HSE06 relaxation and search for lower electronic states in our DFT code, 3 runs (160 atoms): 19 to 36 s each on one H100.", "HSE06 in our DFT code: both charges' relaxations, the points of both curves, and the searches for lower electronic states (160 atoms): 195 s on one H100.", "HSE06 relaxation of the perfect supercell, and band edges in the primitive cell, in our DFT code (160 atoms): 16 s on one H200.", "HSE06 electron–phonon couplings with the band edges in our DFT code (160 atoms): 86 s on one H100.", "DD-r²SCAN in our DFT code: both charges' relaxations, the points of both curves, and the searches for lower electronic states (160 atoms): 244 s on one H100.", "DD-r²SCAN relaxation of the perfect supercell, and band edges in the primitive cell, in our DFT code (160 atoms): 17 s on one H200.", "HISS in our DFT code: both charges' relaxations, the points of both curves, and the searches for lower electronic states (160 atoms): 271 s on one H100.", "HISS relaxation of the perfect supercell, and band edges in the primitive cell, in our DFT code (160 atoms): 34 s on one H200.", "r²SCAN in our DFT code: both charges' relaxations, the points of both curves, and the searches for lower electronic states (160 atoms): 459 s on 32 vCPUs (Intel Xeon 6975P-C).", "r²SCAN relaxation of the perfect supercell, and band edges in the primitive cell, in our DFT code (160 atoms): 12 s on one H200."]}